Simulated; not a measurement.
{"material": "amorphous Ga₅₅In₂₃Zn₂₂ oxide", "nominal_atomic_percent": {"Ga": 23.01, "In": 9.62, "O": 58.16, "Zn": 9.21}, "how_its_cells_were_made": "The learned potential PET-MAD-S 1.6 cooled 6 melts of about 98 atoms (starting temperature 3200 to 3500 K) at 71 to 76 K/ps, with its pressure corrected to DFT's, to 45% of their starting temperature, and then to 300 K in a few ps. VASP, in r²SCAN+rVV10 without spin, then relaxed each glass's atoms and volume at 0 K. Springs kept the hot anions from pairing. So fast a quench leaves more disorder than a real glass has, and the composition may really crystallise or unmix.", "cell": "Number 1 of 6. One cell's values scatter about the glass's.", "atoms_in_the_cell": {"Ga": 23, "In": 9, "O": 57, "Zn": 9}, "structure": {"method": "A learned potential's quench, last relaxed in r²SCAN+rVV10 by our DFT code.", "cubic_cell_side_angstrom": 10.782, "positions_angstrom": {"Ga": [[2.26, 1.31, 10.56], [7.19, 10.28, 10.5], [6.13, 10.56, 7.22], [4.52, 4.02, 10.65], [7.08, 2.61, 0.69], [10.51, 8.33, 2.69], [3.02, 6.39, 1.46], [0.16, 3.95, 6.54], [7.01, 4.22, 5.5], [4.52, 9.69, 4.18], [8.71, 9.28, 5.02], [8.82, 2.91, 3.75], [3.92, 7.51, 6.43], [0.6, 1.36, 7.58], [6.42, 4.29, 8.23], [10.64, 5.59, 1.26], [5.51, 8.26, 1.55], [2.07, 3.99, 8.99], [4.97, 0.59, 1.65], [2.96, 9.81, 8.41], [3.67, 4.18, 6.27], [10.57, 10.23, 0.04], [0.72, 3.15, 2.35]], "In": [[7.9, 6.27, 3.31], [4.43, 3.55, 3.08], [1.46, 5.76, 4.52], [8.35, 1.88, 7.0], [0.82, 7.28, 9.71], [6.77, 7.64, 8.9], [2.26, 1.77, 4.64], [1.36, 9.41, 5.31], [9.26, 9.55, 7.9]], "O": [[8.56, 7.55, 7.93], [5.51, 3.19, 9.38], [9.74, 0.82, 8.33], [2.41, 2.56, 2.73], [0.38, 4.87, 3.0], [0.03, 5.72, 6.2], [7.98, 4.05, 7.23], [10.19, 2.36, 6.17], [8.61, 4.65, 4.39], [1.97, 0.61, 8.82], [1.33, 6.68, 0.94], [3.27, 3.25, 7.8], [4.92, 7.47, 7.95], [6.32, 1.63, 7.3], [4.06, 5.77, 0.05], [5.98, 4.78, 4.03], [5.51, 9.82, 2.57], [4.57, 10.67, 8.34], [5.58, 3.58, 1.27], [3.18, 5.94, 5.83], [10.39, 1.99, 3.31], [7.5, 2.4, 5.01], [3.35, 0.26, 0.81], [5.23, 10.59, 5.57], [6.38, 8.63, 0.0], [1.48, 0.59, 6.12], [10.25, 8.99, 6.11], [10.01, 6.04, 10.29], [2.62, 8.48, 9.64], [10.62, 9.09, 9.42], [0.47, 1.16, 0.23], [2.66, 8.81, 6.83], [1.01, 7.81, 3.95], [0.5, 3.18, 8.39], [8.07, 2.22, 2.19], [5.09, 1.58, 3.11], [4.12, 2.78, 5.12], [6.23, 0.93, 0.33], [2.82, 3.1, 10.49], [9.39, 9.72, 3.38], [3.32, 5.43, 3.01], [2.76, 10.29, 3.85], [6.19, 6.84, 2.39], [1.73, 3.75, 5.5], [3.68, 8.08, 1.74], [7.93, 10.41, 6.25], [0.61, 9.4, 1.48], [7.23, 9.87, 8.69], [0.1, 3.78, 0.74], [4.64, 7.98, 4.81], [9.49, 6.91, 2.12], [5.51, 4.65, 6.67], [6.78, 5.64, 9.45], [2.04, 5.79, 8.8], [8.27, 3.16, 10.17], [8.13, 7.53, 4.95], [8.82, 10.56, 0.53]], "Zn": [[2.48, 9.6, 1.89], [4.56, 1.85, 8.27], [4.9, 6.37, 3.84], [5.74, 1.57, 4.98], [3.66, 6.86, 9.28], [10.1, 2.55, 10.21], [9.31, 6.8, 6.35], [8.56, 5.07, 9.79], [9.2, 0.59, 2.33]]}}, "density": {"method": "The volume that VASP's r²SCAN+rVV10 gave after the learned potential's quench.", "known_error": "It was 4% from the measured density (root mean square) in 45 oxide glasses and dense films.", "g_per_cm3": 5.48}, "thermal_conductivity": {"method": "Calculated by the harmonic theory of Allen and Feldman, in r²SCAN+rVV10 without spin, by our plane-wave PAW DFT code. That relaxed the cell's atoms again at its volume, to 0.003 eV/Å, and found its force constants by perturbation theory, at 500 eV and Γ. They were interpolated to 4×4×4 wavevectors, with the long-ranged forces of the Born charges. A mode's diffusivity sums its couplings to the others by the heat flux, and we gave that sum's delta function a Gaussian's standard deviation of 1 meV, which is four spacings of the lower half of the modes. The modes have Bose–Einstein statistics, and the structure is frozen at every temperature. Anharmonicity, the long free paths of sound waves, any electrons' heat and a film's interfaces are left out.", "known_error": "It usually reads low, and it failed its check on films. For about 55 bulk oxide glasses at room temperature, it gave a median 0.8 of the measured value, and 0.65 to 1.1 for eight in ten. About a quarter of those were measured as diffusivities, which we multiplied by our own heat capacities. For 19 oxide and nitride films the median was 0.8 too, but that range was 0.5 to 1.6, and it predicted the changes between one laboratory's films no better than assuming none. In–Zn and In–Ga–Zn oxides read 0.45 to 0.75, and no oxide of Hf or Zr could be checked. Other temperatures are nearly unchecked, and the cold values can be much lower still, as Si₃N₄'s was at 100 K.", "at_300_k_w_per_m_k": 0.734, "along_x_y_and_z_at_300_k_w_per_m_k": [0.713, 0.782, 0.707], "by_temperature_w_per_m_k": {"100 K": 0.435, "150 K": 0.559, "200 K": 0.64, "250 K": 0.695, "300 K": 0.734, "400 K": 0.782, "500 K": 0.809, "600 K": 0.825}}, "dielectric_response": {"method": "Perturbation theory in r²SCAN+rVV10 by our DFT code, on a shifted 2×2×2 mesh, with the ions' part from the harmonic modes at Γ. One soft mode can dominate that part in a cell.", "known_error": "These weren't themselves checked against measurements. In 356 oxide cells both constants were a median 2% above those of a method in VASP, whose static constant erred by about 25% against measured oxides. That one was 1.6 to 1.8 times too high for five of nine films with much La or Zr, and only 0.4 to 0.6 of the four highest measured constants, those of Nb₂O₅, SrTa₂O₆, LaLuO₃ and a bismuth borate.", "electronic_dielectric_constant": 3.77, "static_dielectric_constant": 11.3, "mean_born_charges_e": {"Ga": 2.85, "In": 3.19, "O": -1.99, "Zn": 2.11}}, "run_times": ["r²SCAN+rVV10 relaxation, perturbation theory with a field and Allen–Feldman sums in our DFT code (98 atoms): 501 s on 16 vCPUs (AMD EPYC)."]}